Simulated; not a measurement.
{"what": "The least recoil energy that knocks SiF₃ off a surface, as in sputtering and in the ion step of plasma atomic layer etching", "surface": "Si(110), with one H on each top Si atom, then modified (added HF: 4 in the cell, or 3.2 per nm²)", "kick": "It's given to the group SiF₃, led by its Si, along the outward normal. All its atoms get the same velocity, whereas a real collision usually hits one. Of a recoil of the Si alone, only 33% would be the motion of the group as a whole, so its threshold could be quite different.", "series": "Other records change the material, its ending, the modifier, its coverage, the kicked atoms or the angle.", "method": "Born–Oppenheimer molecular dynamics in plane-wave PAW DFT, with r²SCAN in VASP, a cutoff of 400 eV and no dipole correction. It has a shifted 2×2 mesh, Gaussian smearing of 0.08 eV, whose free energy it follows, and the PAW files F, H and Si.", "search": "The kicked atoms are given one common velocity, and the rest start still, at 0 K. Velocity Verlet moves them on VASP's forces, with no thermostat and a time step that keeps each move under about 0.1 Å. As bonds stretch, the electrons are solved again from spin-polarised starts, and a lower state is taken. A trial near the threshold then goes back to about where that state became the lower. The energy that it still gains is added to the outward motion of the kicked atoms and their ligands. A trial ends once the leading atom has turned back, or has come clear, with whatever it carries, by 2.5 Å more than the covalent radii's sum and at least 4 Å, or by 0.8 Å less once it's over the whole slab and pulled by under 0.2 eV/Å. One that does neither in 1.6 ps or 700 steps, or that nears the slab's next image, counts as not leaving. One that is clear counts as leaving if it has energy to spare. That is its kinetic energy along the normal, less the binding that remains and the numerical drift of the total energy, of which a hot molecule, or one with atoms that weren't kicked, is charged only its rise's share. The binding comes from the slab and the fragment calculated apart, each neutral and as it stands. Kicks are tried until one that takes it off and one that doesn't lie within 6%. That assumes that a stronger kick never does less, which can fail where the atom runs into others or can take them with it. Where that seemed likely, a weaker kick was tried too.", "limits": "This is one site and one direction, and counts only the first flight. What leaves is taken to be neutral, and the electrons stay in their lowest state that was found. Their total spin is free to change, which a real flight may be too quick for, and would then cost more. There are no vibrations, which would spread the threshold, and no spin–orbit coupling, which would lower it for a heavy open-shell atom. It isn't the ion energy at which sputtering begins, since an ion passes on only part of its energy, and that has to be turned outwards.", "check_against_measurements": "Three thresholds in r²SCAN were checked against electron-beam damage. A threshold's largest part is the energy to free an atom, which was checked by 24 elements' cohesive energies, without zero-point or spin–orbit terms. In r²SCAN those are a mean of 0.36 eV (6%) off, and the differences between elements 0.51 eV (25%), of which 94% have the right sign. The three thresholds meet the marks that were set beforehand, but those differences miss theirs, of 20%, so a comparison between elemental solids is rough. Si's own cohesive energy is 4.67 eV, 0.2% over its sublimation enthalpy at 298 K (CODATA, 1989). Its bonds to other elements weren't checked.", "slab": "F₄H₂₈Si₆₀, over 125 Å². The slab was cut from the bulk crystal, with 5 atomic layers and an H-capped back. The lowest layer and its H are held. The modified layer is the lowest, in r²SCAN+rVV10 in our DFT code, of those that learned potentials proposed after 7,045 trial structures. A plasma leaves a layer that is less ordered, and often thicker. Its lattice is r²SCAN+rVV10's, from our DFT code. Its free atoms were relaxed in r²SCAN in VASP, to a largest force of 0.03 eV/Å.", "threshold_in_r²SCAN": {"eV": 5.44, "between_eV": [5.414, 5.712], "found": "where the spare energy vanishes, by interpolation", "the_Si_leaves_just_above_it_as": "SiF₃", "ratio_to_the_frozen_removal_energy": 1.68}, "the_kicked_atoms": {"about": "In r²SCAN, before the kick. Bonds are judged by distance, up to 1.25 times the covalent radii's sum, but none is counted between a compound's cations, and only one for an H on a non-metal. Bader's charges scatter by about 0.1 e between like atoms, and divide a bond between the host's own atoms unreliably.", "kicked_mass_Da": 85.1, "depth_of_the_Si_under_the_highest_atom_Å": 0.97, "bonds_to_the_rest_Å": {"Si–Si": [2.33]}, "bonds_within_the_group_Å": {"Si–F": [1.59, 1.59, 1.59]}, "Bader_charges_e": {"the_kicked_Si": 2.14, "the_whole_group": -0.38, "mean_of_the_atoms_that_hold_it": {"Si": 0.81}}, "the_slab's_gap_on_these_k_points_eV": 2.14}, "frozen_removal_energy": {"about": "The energy to take the kicked atoms far away with every atom frozen, theirs and the slab's, as single points on the r²SCAN structure. The slab and the free atoms are each neutral, and each the lowest that a few starting spins led to. The other methods start from r²SCAN's electronic states, and only rVV10 has long-range dispersion. Nothing relaxes, so it's more than a desorption energy.", "eV": {"r²SCAN": 3.24, "r²SCAN+rVV10": 3.44, "PBEsol": 3.3, "RPBE": 2.82, "HSE06": 3.2}, "the_methods": "agree that it costs energy", "spread_eV": 0.62, "spread_%_of_r²SCAN's": 19.1, "moments_in_r²SCAN_μB": {"free SiF₃": 1, "the slab that is left": 1.0}}, "trials_in_r²SCAN": [{"kick_eV": 4.839, "outcome": "the Si turned back", "after_fs": 175, "steps_calculated": 117, "highest_rise_of_the_group's_centre_Å": 2.48, "drift_of_the_total_energy_%_of_the_kick": 2.0}, {"kick_eV": 5.414, "outcome": "SiF₃ comes clear, but would fall back", "after_fs": 168, "steps_calculated": 122, "highest_rise_of_the_group's_centre_Å": 3.0, "kinetic_energy_along_the_normal_eV": 0.12, "binding_that_remains_eV": 0.11, "spare_eV": -0.06, "gained_by_changes_of_spin_state_eV": 0.04, "drift_of_the_total_energy_%_of_the_kick": 1.2}, {"kick_eV": 5.712, "outcome": "SiF₃ leaves", "after_fs": 136, "steps_calculated": 109, "highest_rise_of_the_group's_centre_Å": 3.06, "kinetic_energy_along_the_normal_eV": 0.75, "binding_that_remains_eV": 0.12, "spare_eV": 0.54, "gained_by_changes_of_spin_state_eV": 0.04, "drift_of_the_total_energy_%_of_the_kick": 1.5}, {"kick_eV": 6.049, "outcome": "SiF₃ leaves", "after_fs": 117, "steps_calculated": 90, "highest_rise_of_the_group's_centre_Å": 2.98, "kinetic_energy_along_the_normal_eV": 1.35, "binding_that_remains_eV": 0.11, "spare_eV": 1.15, "gained_by_changes_of_spin_state_eV": 0.02, "drift_of_the_total_energy_%_of_the_kick": 1.4}], "the_slowest_flight_that_left": {"about": "In r²SCAN, after the kick of 5.712 eV. The rise, the kinetic energy and the pull are along the normal, for the centre of mass of the kicked atoms with any ligands that hung on them, less any that have broken away. Their moment is that within the PAW spheres, which hold only part of it.", "columns": ["fs", "rise_Å", "kinetic_energy_eV", "the_cell's_potential_energy_eV", "pull_back_eV_per_Å", "moment_μB"], "rows": [[14.8, 0.52, 5.02, 0.64, 2.08, 0.0], [31.3, 1.04, 3.88, 1.5, 2.27, 0.0], [49.3, 1.54, 2.83, 2.33, 1.99, 0.0], [70.3, 2.02, 1.89, 3.14, 1.85, 0.0], [97.3, 2.51, 1.11, 4.09, 1.06, 0.3], [133.3, 3.02, 0.76, 4.42, 0.29, 0.44]], "hardest_pull_eV_per_Å": 2.28, "at_a_rise_of_Å": 0.91, "as_SiF₃_comes_clear": {"angle_from_the_normal_deg": 19, "kinetic_energy_of_its_sideways_motion_eV": 0.09, "kinetic_energy_of_its_rotation_and_vibration_eV": 0.13, "kinetic_energy_of_the_slab_eV": 0.45, "largest_move_of_an_atom_of_the_slab_Å": 1.8}}, "tests_of_the_method": {"The frozen removal energy in r²SCAN on a Γ-centred 3×3 mesh": {"eV": 3.24, "difference_eV": 0.0, "difference_%": 0.0}, "The frozen removal energy in r²SCAN with harder or semicore PAW files at 600 eV": {"eV": 3.22, "difference_eV": -0.02, "difference_%": -0.6}}, "structure": {"about": "In Å, with atoms counted from 0.", "cell": [[11.531, 0.0, 0.0], [0.0, 10.872, 0.0], [0.0, 0.0, 25.9]], "symbols": ["Si", "Si", "Si", "Si", "Si", "Si", "Si", "Si", "Si", "Si", "Si", "Si", "H", "H", "H", "H", "H", "H", "H", "H", "H", "H", "H", "H", "Si", "Si", "Si", "Si", "Si", "Si", "Si", "Si", "Si", "Si", "Si", "Si", "Si", "Si", "Si", "Si", "H", "Si", "Si", "Si", "Si", "Si", "Si", "Si", "Si", "Si", "Si", "Si", "Si", "Si", "Si", "Si", "Si", "Si", "H", "F", "F", "Si", "Si", "Si", "Si", "Si", "Si", "Si", "H", "H", "H", "H", "F", "Si", "Si", "H", "Si", "H", "H", "Si", "Si", "Si", "H", "Si", "Si", "H", "H", "H", "H", "H", "F", "H"], "positions": [[9.609, 4.077, 3.214], [9.609, 9.513, 3.214], [1.922, 4.077, 3.214], [1.922, 9.513, 3.214], [5.766, 4.077, 3.214], [5.766, 9.513, 3.214], [7.687, 0.0, 3.214], [7.687, 5.436, 3.214], [0.0, 0.0, 3.214], [0.0, 5.436, 3.214], [3.844, 0.0, 3.214], [3.844, 5.436, 3.214], [9.609, 3.203, 2.0], [9.609, 8.639, 2.0], [1.922, 3.203, 2.0], [1.922, 8.639, 2.0], [5.766, 3.203, 2.0], [5.766, 8.639, 2.0], [7.687, 0.874, 2.0], [7.687, 6.31, 2.0], [0.0, 0.874, 2.0], [0.0, 6.31, 2.0], [3.844, 0.874, 2.0], [3.844, 6.31, 2.0], [0.0, 6.792, 5.14], [3.842, 6.801, 5.116], [7.692, 6.793, 5.131], [9.615, 2.719, 5.128], [1.918, 2.721, 5.128], [5.765, 2.711, 5.117], [1.928, 9.532, 7.036], [5.756, 9.51, 7.024], [9.613, 9.506, 7.053], [0.004, 5.442, 7.078], [3.849, 5.452, 7.035], [7.68, 5.406, 7.035], [1.94, 8.192, 8.958], [5.785, 8.168, 8.947], [9.567, 8.08, 8.921], [11.507, 6.613, 12.976], [3.899, 6.319, 12.063], [-0.001, 12.226, 5.14], [3.841, 12.238, 5.116], [7.692, 12.23, 5.131], [9.615, 8.155, 5.129], [1.92, 8.157, 5.128], [5.765, 8.147, 5.117], [1.929, 14.967, 7.039], [5.756, 14.946, 7.024], [9.614, 14.94, 7.054], [0.003, 10.879, 7.077], [3.848, 10.889, 7.035], [7.678, 10.843, 7.034], [3.855, 6.824, 8.946], [7.66, 6.743, 8.951], [0.025, 6.831, 8.996], [3.891, 16.332, 10.844], [7.468, 16.529, 11.028], [7.002, 17.57, 11.984], [1.35, 6.749, 13.763], [10.908, 8.083, 12.848], [0.026, 1.382, 9.002], [2.009, 4.111, 10.871], [0.156, 10.962, 10.962], [1.937, 13.622, 8.958], [11.567, 12.128, 12.994], [2.002, 9.554, 10.869], [0.152, 16.377, 10.934], [-1.041, 15.519, 10.978], [12.886, 12.329, 13.635], [2.046, 14.123, 12.088], [2.055, 8.684, 12.079], [10.52, 5.838, 13.947], [7.662, 1.309, 8.95], [3.891, 10.892, 10.841], [9.437, 8.885, 10.16], [9.573, 13.512, 8.92], [8.732, 15.986, 11.566], [8.738, 10.557, 11.564], [3.857, 1.388, 8.946], [5.766, 4.085, 10.869], [7.471, 11.094, 11.026], [-1.022, 10.081, 10.981], [5.786, 13.604, 8.947], [5.769, 9.52, 10.869], [5.683, 14.117, 12.096], [9.436, 14.317, 10.157], [3.903, 11.754, 12.06], [10.677, 11.389, 13.921], [5.687, 8.682, 12.097], [10.902, 13.582, 12.764], [7.003, 12.134, 11.983]], "held_atoms": [0, 1, 2, 3, 4, 5, 6, 7, 8, 9, 10, 11, 12, 13, 14, 15, 16, 17, 18, 19, 20, 21, 22, 23], "kicked_atoms": [39, 59, 60, 72], "direction_of_the_kick": [0, 0, 1], "moves_of_over_0.2_Å_by_the_end_of_the_trial_at_5.712_eV": {"Si 33": [-0.03, 0.1, 0.37], "Si 39": [0.18, -0.14, 3.01], "Si 55": [-0.05, -0.02, 0.67], "F 59": [0.17, -0.43, 3.0], "F 60": [0.17, -0.3, 3.74], "Si 62": [-0.12, 0.08, 0.45], "Si 64": [-0.11, 0.15, 0.27], "Si 67": [0.13, 0.29, 0.96], "H 68": [0.05, 0.81, 1.61], "H 70": [0.17, 0.01, 0.34], "F 72": [0.23, -0.55, 2.51], "H 75": [-0.24, 0.11, 0.04], "H 77": [-0.02, -0.19, -0.2], "H 86": [0.25, 0.11, 0.05]}}, "run_times": ["r²SCAN relaxation in VASP (92 atoms): 645 s on 32 vCPUs (AMD EPYC).", "single point in VASP (r²SCAN), 9 runs (88 to 92 atoms): 108 to 417 s each on 32 vCPUs (AMD EPYC, Intel Xeon).", "single points of a free atom or molecule in VASP, in several spin states (r²SCAN), 5 runs (4 atoms): 49 to 144 s each on 16 vCPUs (AMD EPYC).", "a leg of a r²SCAN trajectory in VASP, 8 runs (92 atoms): 677 to 5,136 s each on 32 vCPUs (AMD EPYC, Intel Xeon).", "single points in VASP (r²SCAN, r²SCAN+rVV10, PBEsol, RPBE), 2 runs (88 to 92 atoms): 168 to 182 s each on 32 vCPUs (AMD EPYC, Intel Xeon).", "single points of a free atom or molecule in VASP, in several spin states (r²SCAN, r²SCAN+rVV10, PBEsol, RPBE) (4 atoms): 95 s on 16 vCPUs (Intel Xeon).", "r²SCAN single point in VASP, with Bader's charges by critic2 (92 atoms): 163 s on 32 vCPUs (AMD EPYC).", "single points in VASP (r²SCAN, HSE06), 2 runs (88 to 92 atoms): 1,003 to 1,978 s each on 32 vCPUs (AMD EPYC).", "single points of a free atom or molecule in VASP, in several spin states (r²SCAN, HSE06) (4 atoms): 100 s on 16 vCPUs (AMD EPYC)."]}